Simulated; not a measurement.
{"formula": "Mg2CoRuSb2", "space_group": "Ibam", "property": "altermagnetism and spin splitting", "method": {"name": "r²SCAN", "program": "dft", "known_error": "Its classing of a given order agreed with a second analysis for all 137 antiferromagnets in our tests, so it is as sure as the calculated order and structure."}, "notes": ["The values leave out spin–orbit coupling.", "The remaining notes are on the crystal's structure and ground state.", "r²SCAN puts the magnetic metals Cr, Fe and Co too low in energy beside many of their compounds, so one that has been made can seem unstable, most of all where that element is among its competing phases.", "r²SCAN can give a metal moments that are too large, or that the real one lacks, and can choose the wrong order."], "caution": "The crystal's structure or ground state is in some doubt; see the notes after the results.", "structure": {"cell": {"a": 5.987, "b": 12.379, "c": 6.104}, "sites": [["Mg", "8j", 0.2491, 0.3601, 0], ["Co", "4a", 0, 0, 0.25], ["Ru", "4b", 0.5, 0, 0.25], ["Sb", "8j", 0.2397, 0.1239, 0]], "relaxed_in": "r²SCAN", "starting_structure": "a calculated one from the Alexandria database"}, "values": {"is_altermagnet": false, "largest_spin_moment_within_a_sphere_μB": 0.91}, "ground_state": {"method": "r²SCAN", "program": "dft", "energy_above_hull_meV_per_atom": 73, "magnetic_order": "antiferromagnetic", "kind_of_order_is_decided_in_this_method": false}, "notes_on_the_results": {"notes": ["In the calculated order, spins are parallel out to 3.05 Å, and opposed in all of the Co–Co pairs at 5.99 Å and in none at 6.10 Å. The real crystal's pattern can be another.", "It isn't an altermagnet, since a translation takes one spin's atoms to the other's, which makes the two spins' bands the same at every k-point. None of the orders that were searched is one.", "The remaining notes are on the crystal's structure and ground state.", "The magnetic order is undecided, since the lowest states are too close to rank with confidence."]}}